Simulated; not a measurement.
{"formula": "Mg3Pt", "space_group": "P6_3/mmc", "property": "electron–phonon coupling and superconductivity", "method": {"name": "An attempt at harmonic phonons and their coupling to the electrons by linear response in r²SCAN, without spin–orbit coupling", "program": "dft", "known_error": "In our tests, several metals that have been made had an imaginary phonon in PBEsol, and of the 48 that didn't, three had one in r²SCAN."}, "notes": ["The remaining notes are on the crystal's structure and ground state.", "A real form can lie above another if it is made at high pressure or temperature. DFT can also misrank two forms, as r²SCAN puts rutile above anatase, and hcp Co above bcc."], "caution": "The crystal's structure or ground state is in some doubt; see the notes after the results.", "values": {"electron_phonon_coupling_lambda": null, "superconducting_temperature_K": null}, "structure": {"cell": {"a": 4.594, "c": 8.281}, "sites": [["Mg", "2b", 0, 0, 0.25], ["Mg", "4f", "1/3", "2/3", 0.5771], ["Pt", "2c", "1/3", "2/3", 0.25]], "relaxed_in": "r²SCAN", "starting_structure": "a calculated one from the Materials Project"}, "ground_state": {"method": "r²SCAN", "program": "dft", "energy_above_hull_meV_per_atom": 17, "magnetic_order": "none"}, "notes_on_the_results": {"notes": ["No value is given. In r²SCAN it has an imaginary harmonic phonon, of 4.3i meV at q = (0.33, 0, 0) in the reciprocal axes of the cell that is given. The crystal may distort, or be held by its atoms' own motion, or the functional may be wrong. A mode this small can also come from too few k-points. In that phonon, Mg has 96% of the atoms' mean square displacement. That displacement is 63% along c and 37% in the plane of a and b. Of the mean square motion between Mg and its nearest neighbours (Pt and Mg), 1% is along the bonds and the rest across them. The run stops at the first phonon past about 2.5i meV, so any that it hadn't reached may be more strongly imaginary. Spin–orbit coupling is left out, which may matter with Pt.", "The remaining notes are on the crystal's structure and ground state.", "The crystal lies 17 meV per atom above another structure of this formula, one from the Materials Project in space group P6_3cm."]}, "run_times": {"this_property": ["r²SCAN single point, 2 runs (8 atoms): 5 s (75 k-points) and 12 s (726 k-points) on 4 vCPUs (AMD EPYC).", "r²SCAN relaxation (8 atoms, 320 k-points, 4 steps): 12 s on 4 vCPUs (AMD EPYC).", "r²SCAN DFPT electron–phonon coupling with its ground state, Boltzmann resistivity and Eliashberg equations, stopped early after an imaginary phonon (8 atoms, 144 k-points, 18-point q-mesh): 4.5 min on 60 vCPUs (AMD EPYC).", "Together these used 4.5 vCPU-hours."]}}